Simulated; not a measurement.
{"formula": "C12H12Na2O14Rb2", "space_group": "P-1", "property": "effective masses", "method": {"name": "r²SCAN+rVV10 without spin–orbit coupling or phonons, as the bare bands' conductivity masses, averaged over each edge's carriers at 300 K", "program": "The DFT code and BoltzTraP2 26.3.1"}, "notes": ["A carrier's mass is the harmonic mean over directions.", "The distance to the next band is the least at one k-point, among the states within 0.1 eV of the edge.", "A density-of-states mass gives the effective density of states at 300 K, and can lie under the conductivity mass where a band isn't parabolic.", "Values are capped at 50 mₑ. A heavier mass is only rough, and the interpolation's noise can make it far too light.", "Coordinates of k are in the reciprocal axes of the conventional cell.", "The remaining notes are on the crystal's structure and ground state.", "The gap in r²SCAN+rVV10 is typically 20 to 30% too narrow, by our tests."], "caution": "Some of these results are doubtful; see the notes after them.", "structure": {"cell": {"a": 5.831, "b": 8.362, "c": 10.181, "alpha": 71.95, "beta": 78.24, "gamma": 73.01}, "sites": [["Rb", "2i", 0.2075, 0.2128, 0.7092], ["Na", "2i", 0.2633, 0.8791, 0.5614], ["H", "1a", 0, 0, 0], ["H", "1h", 0.5, 0.5, 0.5], ["H", "2i", 0.0892, 0.604, 0.6677], ["H", "2i", 0.1992, 0.3823, 0.0041], ["H", "2i", 0.4148, 0.643, 0.8211], ["H", "2i", 0.4297, 0.204, 0.0723], ["H", "2i", 0.3734, 0.5481, 0.1003], ["C", "2i", 0.087, 0.1501, 0.1082], ["C", "2i", 0.2142, 0.3404, 0.2222], ["C", "2i", 0.2456, 0.1871, 0.354], ["C", "2i", 0.2417, 0.2725, 0.0954], ["C", "2i", 0.4056, 0.5251, 0.3087], ["C", "2i", 0.4068, 0.4434, 0.1952], ["O", "2i", -0.0195, 0.4526, 0.24], ["O", "2i", 0.0539, 0.8921, 0.7862], ["O", "2i", 0.079, 0.1931, 0.4548], ["O", "2i", 0.119, 0.0966, -0.0016], ["O", "2i", 0.3307, 0.6824, 0.2938], ["O", "2i", 0.4326, 0.0665, 0.3533], ["O", "2i", 0.496, 0.4176, 0.4209]], "relaxed_in": "r²SCAN+rVV10", "starting_structure": "a measured one from the Crystallography Open Database"}, "values": {"electron_mass_mₑ": 15, "electron_masses_by_direction_mₑ": {"at 11° from c": 7.8, "at 11° from the normal to the ac plane": 20, "at 10° from the normal to the bc plane": 33}, "electron_density_of_states_mass_mₑ": 12, "effective_density_of_conduction_states_at_300_K_per_cm3": 1e+21, "conduction_bottom_at": "zone-boundary point k = (0.5, 0.5, 0.5)", "distance_to_the_next_conduction_band_eV": 0.04, "hole_mass_mₑ": 2.9, "hole_masses_by_direction_mₑ": {"along [111]": 1.0, "at 20° from the normal to the bc plane": 31, "at 16° from [01−1]": "over 50"}, "hole_density_of_states_mass_mₑ": 11, "effective_density_of_valence_states_at_300_K_per_cm3": 9.7e+20, "valence_top_at": "Γ", "distance_to_the_next_valence_band_eV": 0.03}, "ground_state": {"method": "r²SCAN+rVV10", "program": "dft", "energy_above_hull_meV_per_atom": 122, "magnetic_order": "none"}, "notes_on_the_results": {"notes": ["Holes, whose edge lies at Γ: 1.00 mₑ along [111], 31.3 at 20° from the normal to the bc plane and over 87 at 16° from [01−1], with a harmonic mean of 2.89. Their density-of-states mass, with all bands and valleys, is 11.4 mₑ. At the edge's own wavevector, the next band lies 0.17 eV lower. Among the states within 0.1 eV of the edge, that vertical distance falls to about 0.03 eV."], "on_the_method": {"known_error": "We have no test on bands as narrow as its electrons', whose masses depend strongly on the functional, and whose real carriers often hop as small polarons, while in our tests the holes' masses of nine semiconductors were 13% off HSE06's."}}, "run_times": {"this_property": ["r²SCAN+rVV10 single point with band energies, 6 runs (42 atoms, 24 k-points): from 9 s (bands at 1 k-point) to 41 s (bands at 306 k-points) on 16 vCPUs (AMD EPYC), summing to 2.7 min.", "BoltzTraP2, band interpolation and Boltzmann transport (42 atoms, 9 bands, 599 irreducible k-points): 7 s on 4 vCPUs (AMD EPYC).", "Together these used 44 vCPU-minutes."]}}